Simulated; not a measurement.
{"formula": "La4Ni3O10", "space_group": "I4/mmm", "property": "vacancy", "of": {"defect": "O vacancy", "charge": 0}, "method": {"name": "r²SCAN+U (U = 2.4 eV on Ni) supercell, relaxed in a fixed cell", "program": "dft"}, "notes": ["An element's sites are numbered in the order in which the structure lists them.", "The remaining notes are on the crystal's structure and ground state.", "A measured crystal that otherwise matches it is reported with a distortion to a lower symmetry, which the calculated one lacks.", "A real form can lie above another if it is made at high pressure or temperature. DFT can also misrank two forms, as r²SCAN puts rutile above anatase, and hcp Co above bcc.", "r²SCAN+U can choose the wrong magnetic order, or give one to a crystal that really has none."], "caution": "The crystal's structure or ground state is in some doubt; see the notes after the results.", "values": {"formation_energy_with_its_atom_put_in_its_element_eV": null, "element_as": null, "change_of_net_moment_muB": null}, "structure": {"cell": {"a": 3.846, "c": 27.94}, "sites": [["La", "4e", 0, 0, 0.3017], ["La", "4e", 0, 0, 0.433], ["Ni", "2a", 0, 0, 0], ["Ni", "4e", 0, 0, 0.1397], ["O", "4c", 0, 0.5, 0], ["O", "4e", 0, 0, 0.0682], ["O", "4e", 0, 0, 0.2165], ["O", "8g", 0, 0.5, 0.1392]], "relaxed_in": "r²SCAN+U (U = 2.4 eV on Ni)", "starting_structure": "a calculated one from the Materials Project"}, "ground_state": {"method": "r²SCAN+U", "program": "dft", "energy_above_hull_meV_per_atom": 12, "magnetic_order": "ferromagnetic", "kind_of_order_is_decided_in_this_method": false}, "notes_on_the_results": {"notes": ["Its energy isn't settled. The crystal itself has a lower form, into which the defect lets it relax. With the atom put back, the supercell of 85 atoms relaxes to 3 meV per atom under the crystal, or 0.22 eV in all. There O has moved furthest, by 0.34 Å, and to within 0.1 Å the space group is P-1. In a metal, so small a gain may come from the sampling of k-points. In a supercell of 85 atoms that repeats every 8.6 Å, the calculation gave 1.68 eV for the vacancy on O2, against O₂'s fitted energy. The vacancy is set against the supercell relaxed without it, which lies 0.22 eV under the undistorted crystal. The cell's net moment changed by +2.00 μB. A lone vacancy's energy in this crystal may be very different, so nothing here counts as a value. A learned potential (PET-OMat) finds the crystal itself ready to distort, as DFT does, so DFT started from the undistorted crystal. Other minima weren't looked for, and one may be lower.", "The remaining notes are on the crystal's structure and ground state.", "The crystal lies 12 meV per atom above another structure of this formula, a measured one (COD 1521522) in space group Cmce.", "The magnetic order is undecided, since the lowest states are too close to rank with confidence.", "The Ni ions lie on a symmetry axis and, by a rough count from the net moment, may have their d level partly filled, and no run started from a Jahn–Teller distortion that alternates from ion to ion. So r²SCAN+U could have missed a gap that needs such a distortion, or an order of the orbitals or charges.", "The crystal comes out as a metal with its U, which suits insulators: a U favours moments, and an order of charges or orbitals that would open a gap can be missed."]}, "run_times": {"this_property": ["The learned potential PET-OMat, relaxations of a supercell with a vacancy (84 atoms, 4 defect positions): 1.9 min on 16 vCPUs (AMD EPYC).", "r²SCAN+U relaxation in a fixed cell, 5 runs (18 k-points, spin-polarised): from 4.6 min (84 atoms, 9 steps) to 9.6 min (84 atoms, 10 steps) on 16 vCPUs (AMD EPYC), summing to 40 min.", "r²SCAN+U single point (17 atoms, 800 k-points, spin-polarised): 2.3 min on 16 vCPUs (AMD EPYC).", "r²SCAN+U single point (17 atoms, 90 k-points, spin-polarised): 47 s on 4 vCPUs (Intel Xeon).", "r²SCAN+U single point, 3 runs (160 k-points, spin-polarised): from 6.9 min to 27 min (both of those: 84 atoms) on 32 vCPUs, summing to 58 min.", "Together these used 43 vCPU-hours.", "Its runs, timed or not, include those on the perfect crystal, but not any shared ones behind its element's energy."]}}